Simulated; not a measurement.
{"formula": "Ag3Bi3TiSe8", "space_group": "R-3m", "property": "spin–orbit splittings at the band edges", "method": {"name": "r²SCAN with spin–orbit coupling", "program": "dft", "known_error": "In our tests on 11 semiconductors with no atom heavier than tellurium, r²SCAN's split-off energies were typically 5% under the measured ones (in Carrier and Wei, arXiv:cond-mat/0403409), while its gaps are usually too narrow, and its spin splittings have had only one test against measurement (Sakano et al., arXiv:1205.3005)."}, "notes": ["The bands, and so the gap, were made self-consistent with spin–orbit coupling, with no atom moved.", "The crystal has an inversion, which with time reversal keeps every level twofold, so no band's spins are split.", "Coordinates of k are in the reciprocal axes of the conventional cell.", "The remaining notes are on the crystal's structure and ground state.", "r²SCAN+rVV10 puts Cu's and Ag's filled d levels too high, so such a compound's gap is typically 0.6 to 1.1 eV too narrow, and can close.", "With spin–orbit coupling a gap in r²SCAN+rVV10 is usually too narrow, so it needn't be nearer the real one than the gap without."], "values": {"r²SCAN_gap_without_the_coupling_eV": 0.43, "r²SCAN_gap_with_the_coupling_eV": 0.31, "valence_top_at": "zone-boundary point k = (0, 0.5, 1)", "conduction_bottom_at": "zone-boundary point k = (0.5, 0, 0.5)", "valence_spin_splitting_meV": 0, "valence_spin_splitting_coefficient_α_eV_Å": 0, "conduction_spin_splitting_meV": 0, "conduction_spin_splitting_coefficient_α_eV_Å": 0}, "structure": {"cell": {"a": 8.149, "c": 19.68}, "sites": [["Ag", "9d", 0.5, 0, 0.5], ["Bi", "9e", 0.5, 0, 0], ["Ti", "3a", 0, 0, 0], ["Se", "6c", 0, 0, 0.2435], ["Se", "18h", 0.15, 0.85, 0.0784]], "relaxed_in": "r²SCAN+rVV10", "starting_structure": "a calculated one from the Alexandria database"}, "ground_state": {"method": "r²SCAN+rVV10", "program": "dft", "energy_above_hull_meV_per_atom": 38, "magnetic_order": "none"}, "notes_on_the_results": {"notes": ["Without the coupling, neither edge is a threefold level that lies clear of the other bands, so no split-off energy is given."]}, "run_times": {"this_property": ["r²SCAN single point, 2 runs (15 atoms): 9 s (3×3×3 k-mesh) and 19 s (5×5×5 k-mesh) on 4 vCPUs (AMD EPYC).", "r²SCAN single point with band energies, 2 runs (15 atoms, 4×4×4 k-mesh): 14 s (bands at 62 k-points) and 14 s (bands at 37 k-points) on 16 vCPUs (AMD EPYC).", "r²SCAN+SOC single point with band energies (15 atoms, 50 k-points, with a search for the band edges over many further k-points): 21 s on 16 vCPUs (AMD EPYC).", "Together these used 15 vCPU-minutes."]}}